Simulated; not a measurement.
{"formula": "Lu2SeS2", "space_group": "Immm", "property": "relaxed structure and formation energy", "method": {"name": "r²SCAN+rVV10", "program": "dft"}, "notes": ["A learned potential took the relaxation's first steps, and DFT finished it. No distortion of lower symmetry was looked for, except any that an order of spins or orbitals brings, so the crystal may be unstable against one.", "The hull is built from a list of measured and predicted phases of these elements, in the same method. Most of those were relaxed by a learned potential and then loosely by DFT, which in a few left the potential's cell as it was.", "The formation energy is relative to hcp Lu (ferromagnetic in r²SCAN+rVV10, unlike the real metal; the moments lower that metal by about 25 meV per Lu atom), trigonal Se and orthorhombic S₈.", "Our list of phases has no other structure of this formula, so none was compared.", "The gap in r²SCAN+rVV10 is typically 20 to 30% too narrow, by our tests."], "values": {"formation_energy_eV_per_atom": -2.252, "energy_above_hull_meV_per_atom": 4, "cohesive_energy_eV_per_atom": 5.86, "band_gap_eV": 2.04, "gap_is_direct": false, "least_direct_gap_eV": 2.62, "density_g_per_cm3": 6.5, "volume_Å3_per_atom": 25.21, "magnetic_order": "none", "dimensions_of_bonding": 3, "is_polar": false, "nearest_neighbours_Å": {"Lu–S": 2.65, "Lu–Se": 2.79}, "neighbours": {"Lu": "4 S (2 at 2.65 and 2 at 2.66 Å) and 2 Se at 2.79 Å [LuS₄Se₂ octahedron, angles 85 to 95°]", "Se": "4 Lu at 2.79 Å", "S": "4 Lu (2 at 2.65 and 2 at 2.66 Å)"}, "shortest_distances_of_other_pairs_Å": {"Lu–Lu": 3.91}, "lowest_mixture_of_other_formulas": [{"formula": "Lu2S3", "space_group": "Fddd", "share_of_atoms": 0.667, "formation_energy_eV_per_atom": -2.335, "structure_is_by_analogy": true}, {"formula": "Lu2Se3", "space_group": "Fddd", "share_of_atoms": 0.333, "formation_energy_eV_per_atom": -2.095, "structure_is_from": "the Materials Project"}], "energy_above_that_mixture_meV_per_atom": 4}, "structure": {"cell": {"a": 3.907, "b": 5.263, "c": 12.258}, "sites": [["Lu", "4i", 0, 0, 0.1621], ["Se", "2b", 0, 0.5, 0.5], ["S", "4j", 0.5, 0, 0.3093]], "relaxed_in": "r²SCAN+rVV10", "before_relaxation": {"source": "a calculated one, made by putting other elements into a structure from the Materials Project or the Crystallography Open Database and relaxing it with the learned potential PET-OMat", "space_group": "Immm", "cell": {"a": 3.94, "b": 5.288, "c": 12.434}, "sites": [["Lu", "4i", 0, 0, 0.1618], ["Se", "2b", 0, 0.5, 0.5], ["S", "4j", 0.5, 0, 0.3063]]}}, "notes_on_the_results": {"notes": ["Through its 2 Se and 4 S, Lu shares edges with 7 Lu, and corners with 4 Lu (Lu–S/Se–Lu 165 to 180°).", "No moments survive from a start with parallel spins.", "The band gap is indirect, from Γ to the zone-boundary point k = (0, 0, 1). The least direct gap lies at a point near k = (0, 0, 0.84). Here k is in the reciprocal axes of the conventional cell."], "on_the_method": {"known_error": "On compounds with a large volume per atom in our tests, it missed measured formation enthalpies by 0.06 eV per atom and volumes by 1.7% on average. Its competing phases and elements may have used any of our builds. Put on one zero, their energies agreed within 0.13 meV per atom in nine of ten, but about one magnetic run in fifty ended in another state."}}, "run_times": {"relaxation_and_ground_state": ["The learned potential PET-MAD, first guess at the structure, which DFT may not use (5 atoms): 14 s on 4 vCPUs (AMD EPYC).", "r²SCAN+rVV10 single point, 2 runs (5 atoms): 10 s (320 k-points) and 13 s (72 k-points, spin-polarised) on 4 vCPUs (Intel Xeon).", "r²SCAN+rVV10 relaxation (5 atoms, 72 k-points, 5 steps): 13 s on 4 vCPUs (Intel Xeon).", "r²SCAN+rVV10 single point with band energies, 3 runs (5 atoms, 72 k-points): from 7 s (bands at 14 k-points) to 10 s (bands at 108 k-points) on 4 vCPUs (Intel Xeon), summing to 26 s.", "Together these used 5.1 vCPU-minutes."]}}